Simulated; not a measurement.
{"defect": "a vacancy of O", "place": "0.9 Å into the amorphous Al₂O₃ from interface 1, amorphous HfO₂ under amorphous Al₂O₃", "stack": "amorphous HfO₂ on amorphous Al₂O₃", "series": ["the O vacancy in a stack of amorphous HfO₂ on amorphous Al₂O₃, by its depth at interface 1, amorphous HfO₂ under amorphous Al₂O₃"], "model": "The clean cell has 250 atoms and is 11.0 × 11.0 Å in the plane. It repeats 12 Å of amorphous HfO₂ and 11 Å of amorphous Al₂O₃, with no vacuum. The periodic stack has 12 Å of amorphous HfO₂ and 11 Å of amorphous Al₂O₃, with two abrupt interfaces and no hydrogen. Both glasses were melted and quenched together, with walls to keep their cations from mixing, on the learned potential NEP89, and then annealed on the learned potential PET-MAD, while a restraint kept the layers from polarising along the normal. This one was chosen from 8 that r²SCAN relaxed, by their energies, gaps, built-in fields and odd coordinations. r²SCAN aged it by keeping whichever of 210 local disturbances lowered it, and relaxed its atoms and its period at a fixed area. It is one model of many possible local structures.", "method": "Plane-wave PAW DFT in our DFT code, with waves that fade out about a cutoff of 510 eV and end at 561, the one k-point (¼, ¼, ¼) and 0.01 eV of Gaussian smearing. The meta-GGA r²SCAN and the screened hybrid HSE06 each relaxed all the atoms, at a fixed lattice. The learned potential PET-MAD, which knows no charge, relaxed 50 starts near this site and proposed 14 forms. Rough neutral single points, and then the relaxed states' orbitals, suggested which charges could be stable with the Fermi level between about -0.2 and 5.6 eV on HSE06's scale below. No charge past ±4 was tried, nor past ±2 in a cell that differs from the clean one only by an O atom or an added H. r²SCAN relaxed the likeliest forms, and some that were built by rule, with the charge +2, +1, 0, −1 or −2. In each charge that it held, it also relaxed any new form among the lowest two that another learned potential found from those forms and 32 or more distortions. That search had two rounds, whose starts and forms are counted together, repeats included. The second had more and other distortions, and handed up to twice as many forms to r²SCAN. HSE06 relaxed the lowest of them and further starts, with the charge +2, +1, 0 or −1. Each charge's lowest state was then solved again, in every functional, with a free spin and a search for lower electronic states. A charge counts only if it stays at the defect. Its periodic images are removed by this study's own solution of Komsa and Pasquarello's model, with a Gaussian charge and a fitted dipole between layers of calculated permittivity, lined up at the far atoms. As a check, HSE06 relaxed each state again in a cell of twice the area, without that search. A layer's band edges are calculated apart, in the same functional on a k-mesh, and lined up by the potential at its inner atoms. They are the bulk material's, and lack a thin layer's confinement, though a monolayer's are those of the lone sheet. A crystal's have r²SCAN's shift from spin–orbit coupling, which nothing else has, and a glass's lie in the tails of its bands. No energy has vibrations or temperature.", "known_errors": "Against 10 measured levels of dangling bonds at Si and SiC under SiO₂, HSE06 was 0.58 eV off on average (28% of the gap). That failed our check, as it did no better between like cases than predicting no change. On Si its +1/0 levels were on average 0.31 eV too low (28%), and its 0/−1 levels 0.13 eV too high (12%). On SiC those of a C adatom over a second-layer C, which may not be the measured centre, were 2.01 eV too high (62%). Against 46 measured levels of main-group defects in bulk crystals, placed in the middle of such stacks' channels, HSE06 gave a value for 43, and was 0.13 eV off on average (7% of the gap). That missed our marks, but beat predicting no change between like cases. Against 24 measured levels of transition metals placed likewise, HSE06 was 0.18 eV off on average (13% of the gap). That passed our check. Against 9 measured levels in insulators, which are less surely assigned, HSE06 gave a value for 7, and was 0.54 eV off on average (8% of the insulator's calculated gap), mostly too low. That missed our marks, but beat predicting no change between like cases. Against 36 measured valence offsets at insulators, HSE06 was 0.73 eV off on average (36% of their size), mostly too low. That missed our marks, but beat predicting no change between like cases. HSE06's isotropic hyperfine couplings were a median of 22% from 9 measured ones. That missed our marks, but beat predicting no change between like cases. This stack's HSE06 barrier for electrons from amorphous HfO₂ into amorphous Al₂O₃, as a mean over its interfaces, is 0.35 eV (126%) under the difference of their measured barriers on Si, and has the opposite sign, so which side's band edge is the higher is probably wrong here. A 4×4 k-mesh moved r²SCAN's formation energies of seven defects by up to 0.03 eV (about 1%) in a stack on Si that is 12 Å wide, and a Si vacancy's by 0.18 eV (about 5%) in one of 11 Å. The search for forms had one round unless the method says two, and it can miss a lower one, above all in a glass. After one round, a harder search put some charge over 0.1 eV lower in r²SCAN in 18 of 70 random defects, by 0.55 eV on average (19% of those formation energies) and up to 1.3. After two, a third round did so in 8 of 50 others, by 0.47 eV on average (23% of those formation energies) and up to 1.0. A state with fewer than two unpaired electrons had our DFT code's light search for lower electronic states, and its standard one lowered none of 180 such states. In 139 defects, VASP's r²SCAN levels on the same structures differed by 0.02 eV on average (0.8% of the first layer's HSE06 gap).", "notes": ["In charge +2 the atoms ended in different forms in HSE06 and r²SCAN, so part of their difference is one of structure.", "No vacancy was annealed. An ionic glass can close up around an ionised one, so charge +2 may reach lower forms, which would raise its levels. In two bulk cells of amorphous IGZO, anneals gained 0.5 to 0.9 eV, though much of that may have been the glass's own ageing.", "In HSE06 the conduction band of amorphous Al₂O₃ reaches into the gap of amorphous HfO₂, to 5.32 eV, so a level or a Fermi level over that lies in that band.", "In the cell of twice the area, the stack rearranged far from the defect in charge +2, so that gives no check."], "conventions": "Edges, levels and orbitals count from each functional's own valence edge of amorphous HfO₂, where that layer comes nearest to the defect. A formation energy has the Fermi level there, and exchanges atoms with O₂ molecules. Atoms keep their numbers in the clean stack. The near atoms' places count from the defect's centre, with z across the layers. Each is at its periodic image nearest that, so a bond may cross the cell's edge. An IAO charge is an atom's charge in our DFT code's intrinsic atomic orbitals. A distortion includes any shift of whole layers against each other, which so small a cell can exaggerate.", "the_site_in_the_clean_stack_in_HSE06": {"atoms": [{"atom": "O201", "bonds_angstrom": ["Al 1.806", "Al 1.996", "Hf 2.104"], "bond_angles_degrees": [110.9, 114.3, 125.0], "iao_charge": -0.85}], "distances_between_its_neighbours_angstrom": [3.13, 3.44, 3.47]}, "band_edges_eV": {"HSE06": {"amorphous HfO₂": {"valence": 0.0, "conduction": 5.55}, "amorphous Al₂O₃": {"valence": -0.12, "conduction": 5.32}}, "HISS": {"amorphous HfO₂": {"valence": 0.0, "conduction": 6.36}, "amorphous Al₂O₃": {"valence": -0.19, "conduction": 6.31}}, "TASK": {"amorphous HfO₂": {"valence": 0.0, "conduction": 5.32}, "amorphous Al₂O₃": {"valence": -0.06, "conduction": 6.06}}, "r²SCAN": {"amorphous HfO₂": {"valence": 0.0, "conduction": 4.44}, "amorphous Al₂O₃": {"valence": -0.06, "conduction": 4.31}}}, "lowest held charges as the Fermi level rises through the gap of amorphous HfO₂": {"HSE06": ["+2", "0"], "HISS": ["+2", "0"], "TASK": ["+2", "0"], "r²SCAN": ["+2", "0"]}, "charge_transition_levels": [{"charges": "+2/+1", "eV": {"HSE06": 3.96, "HISS": 4.61, "TASK": 3.58, "r²SCAN": 3.09}, "against amorphous HfO₂": {"in the gap": ["HSE06", "HISS", "TASK", "r²SCAN"]}, "in_HSE06": {"both_charges_can_be_the_lowest": false, "note": "The two charges differ in their bonds, so the distortion and any relaxation energy include that rebonding, which may have a barrier.", "from the edges of amorphous HfO₂, eV": {"over_valence": 3.96, "under_conduction": 1.59}, "from the edges of amorphous Al₂O₃, eV": {"over_valence": 4.08, "under_conduction": 1.36}, "at the fixed atoms of charge +1": {"vertical_level_eV": 1.29, "relaxation_energy_eV": 2.67}}}, {"charges": "+2/0", "eV": {"HSE06": 3.66, "HISS": 4.32, "TASK": 3.28, "r²SCAN": 2.88}, "against amorphous HfO₂": {"in the gap": ["HSE06", "HISS", "TASK", "r²SCAN"]}, "in_HSE06": {"both_charges_can_be_the_lowest": true, "note": "The two charges differ in their bonds, so the distortion and any relaxation energy include that rebonding, which may have a barrier.", "from the edges of amorphous HfO₂, eV": {"over_valence": 3.66, "under_conduction": 1.89}, "from the edges of amorphous Al₂O₃, eV": {"over_valence": 3.78, "under_conduction": 1.66}}}, {"charges": "+1/0", "eV": {"HSE06": 3.37, "HISS": 4.04, "TASK": 2.98, "r²SCAN": 2.66}, "against amorphous HfO₂": {"in the gap": ["HSE06", "HISS", "TASK", "r²SCAN"]}, "in_HSE06": {"both_charges_can_be_the_lowest": false, "mass_weighted_distortion_angstrom_root_u": 3.7, "from the edges of amorphous HfO₂, eV": {"over_valence": 3.37, "under_conduction": 2.19}, "from the edges of amorphous Al₂O₃, eV": {"over_valence": 3.48, "under_conduction": 1.95}, "at the fixed atoms of charge +1": {"vertical_level_eV": 4.63, "relaxation_energy_eV": 1.26}, "at the fixed atoms of charge 0": {"vertical_level_eV": 1.96, "relaxation_energy_eV": 1.4}, "eV in a cell of twice the area": 3.39}}], "U = E(q+1) + E(q−1) − 2E(q), in eV, by q": {"+1": {"HSE06": -0.6, "HISS": -0.57, "TASK": -0.6, "r²SCAN": -0.43}}, "charge_states": [{"charge": "+2", "formation_energy_eV": {"HISS": -1.58, "r²SCAN": 1.17}, "in_HSE06": {"net_spin_moment_mu_B": 0, "atoms": [{"atom": "Al158", "bonds_angstrom": {"O66": 1.75, "O245": 1.784, "O232": 1.786, "O88": 1.897}, "bond_angles_degrees": [88.3, 97.0, 97.4, 106.1, 127.5, 131.4], "iao_charge": 1.29, "iao_charge_in_the_clean_stack": 1.29}, {"atom": "Al123", "bonds_angstrom": {"O221": 1.73, "O116": 1.748, "O188": 1.769, "O100": 1.836}, "bond_angles_degrees": [91.4, 93.0, 105.8, 109.5, 114.0, 131.8], "iao_charge": 1.31, "iao_charge_in_the_clean_stack": 1.27}, {"atom": "Hf17", "bonds_angstrom": {"O50": 1.99, "O93": 2.034, "O197": 2.058, "O210": 2.098, "O85": 2.167, "O81": 2.28}, "iao_charge": 1.6, "iao_charge_in_the_clean_stack": 1.66}, {"atom": "Hf8", "bonds_angstrom": {"O213": 2.017, "O103": 2.065, "O41": 2.082, "O77": 2.106, "O226": 2.222, "O90": 2.238}, "iao_charge": 1.61, "iao_charge_in_the_clean_stack": 1.58}, {"atom": "O82", "bonds_angstrom": {"Al131": 1.681, "Hf22": 1.98}, "bond_angles_degrees": [130.3], "iao_charge": -0.86, "iao_charge_in_the_clean_stack": -0.86}, {"atom": "Hf31", "bonds_angstrom": {"O58": 2.017, "O51": 2.034, "O179": 2.069, "O215": 2.12, "O216": 2.132, "O89": 2.244}, "iao_charge": 1.57, "iao_charge_in_the_clean_stack": 1.54}, {"atom": "O99", "bonds_angstrom": {"Hf19": 2.077, "Hf16": 2.094, "Hf21": 2.197}, "bond_angles_degrees": [99.2, 103.0, 108.7], "iao_charge": -0.8, "iao_charge_in_the_clean_stack": -0.82}, {"atom": "Hf40", "bonds_angstrom": {"O104": 2.054, "O90": 2.058, "O89": 2.063, "O47": 2.096, "O179": 2.168, "O111": 2.231}, "iao_charge": 1.58, "iao_charge_in_the_clean_stack": 1.58}], "distances_across_the_defect_angstrom": {"Al123–Hf17": 4.19, "Al158–Al123": 4.2, "Al158–Hf17": 4.58}, "new_bonds_angstrom": {"Hf8–O90": 2.24, "Hf40–O111": 2.23, "O88–Al158": 1.9, "O115–Al126": 2.11, "Al128–O195": 2.16, "Al133–O232": 1.98, "Al162–O191": 2.07}, "broken_bonds_angstrom": {"Hf8–O82": 2.95, "Hf31–O99": 2.9, "Hf40–O50": 3.74, "Hf40–O226": 3.08, "Al124–O232": 2.86, "Al130–O243": 2.87}, "largest_move_of_a_host_atom_angstrom": {"within 5 Å": 0.89, "beyond": 0.6}, "included_correction_for_periodic_images_eV": 0.11, "near_atoms_angstrom": {"O50": [1.1, -0.04, -2.03], "Al123": [1.98, -1.2, 0.92], "Hf17": [0.56, 1.83, -1.61], "Al158": [-2.11, -1.53, -0.02], "O66": [-1.66, -1.25, -1.69], "O100": [2.45, 0.57, 0.99], "O245": [-0.75, -2.6, 0.4], "O221": [2.17, -1.79], "O243": [-0.89, 1.81, 2.12], "O188": [0.91, -1.71, 2.23], "O197": [-1.1, 2.71, -0.77], "O81": [1.06, 3.01, 0.27], "O232": [-3.18, -0.52, 1.0], "Al127": [-0.74, 3.13, 1.03], "O85": [-1.02, 1.3, -2.99], "Hf15": [1.14, -2.05, -2.52], "O210": [2.66, 1.85, -1.65], "O116": [3.42, -1.67, 1.78], "O88": [-3.59, -2.66, -0.35], "O93": [1.03, 3.0, -3.2], "O226": [3.02, -1.37, -3.29], "O179": [0.52, -1.75, -4.47], "O103": [2.13, -3.8, -3.17], "O47": [-0.27, 0.82, -5.62], "O104": [2.57, 1.31, -5.04], "Hf40": [1.5, -0.3, -5.74], "O216": [-1.95, -3.59, -4.39], "Al131": [-5.48, -2.53, -0.59], "O82": [4.82, -3.42, -1.84], "Hf31": [-0.36, -3.13, -5.73], "Hf8": [3.58, -3.15, -4.49], "O90": [2.83, -1.82, -6.13], "O215": [0.5, -4.91, -4.97], "O89": [0.28, -1.39, -6.99], "O51": [-1.98, -2.25, -6.58], "Hf22": [4.58, -5.38, -2.03], "Hf19": [-2.71, 5.4, -4.77], "O213": [5.23, -2.37, -5.33], "O41": [4.74, -4.81, -4.02], "O111": [2.05, 0.78, -7.62], "O77": [3.13, -4.6, -5.95], "O58": [0.67, -3.93, -7.27], "Hf16": [-1.4, 3.71, -7.41], "O99": [-1.91, -5.39, -6.68], "Hf21": [-3.76, -4.93, -7.78]}}, "higher_forms_without_the_electronic_search": {"HSE06": [{"eV_higher": 0.03, "net_spin_moment_mu_B": 0, "new_bonds_angstrom": {"Hf8–O90": 2.22, "Hf17–O66": 2.46, "Hf22–O83": 2.44, "Hf39–O85": 2.72, "O74–Al132": 2.19, "O88–Al158": 1.95, "O115–Al126": 2.24}, "broken_bonds_angstrom": {"Hf2–O50": 3.19, "Hf8–O82": 3.04, "Hf13–O66": 3.54, "Hf17–O81": 3.3, "Hf27–O44": 3.25, "Hf27–O192": 2.9, "Hf39–O83": 3.45}}], "r²SCAN": [{"eV_higher": 0.07, "net_spin_moment_mu_B": 0, "new_bonds_angstrom": {"Hf8–O90": 2.25, "Hf40–O111": 2.26, "O88–Al158": 1.91, "O115–Al126": 2.12, "Al128–O195": 2.18, "Al133–O232": 1.99, "Al162–O191": 2.09}, "broken_bonds_angstrom": {"Hf8–O82": 2.9, "Hf40–O50": 3.7, "Hf40–O226": 2.99, "Al124–O232": 2.85, "Al130–O243": 2.89}}]}}, {"charge": "+1", "formation_energy_eV": {"HSE06": 3.26, "HISS": 3.03, "r²SCAN": 4.27}, "in_HSE06": {"net_spin_moment_mu_B": 1, "atoms": [{"atom": "Al158", "bonds_angstrom": {"O245": 1.771, "O66": 1.78, "O232": 1.816}, "bond_angles_degrees": [97.4, 114.7, 116.4], "iao_charge": 0.97, "iao_charge_in_the_clean_stack": 1.29}, {"atom": "Al123", "bonds_angstrom": {"O221": 1.751, "O116": 1.761, "O188": 1.778, "O100": 1.798}, "bond_angles_degrees": [91.0, 91.7, 107.8, 110.4, 113.4, 131.4], "iao_charge": 1.26, "iao_charge_in_the_clean_stack": 1.27}, {"atom": "Hf17", "bonds_angstrom": {"O93": 2.052, "O197": 2.094, "O85": 2.098, "O210": 2.104, "O50": 2.145, "O81": 2.449}, "iao_charge": 1.59, "iao_charge_in_the_clean_stack": 1.66}], "distances_across_the_defect_angstrom": {"Al158–Al123": 3.57, "Al158–Hf17": 3.78, "Al123–Hf17": 3.95}, "largest_move_of_a_host_atom_angstrom": {"within 5 Å": 0.37, "beyond": 0.11}, "hirshfeld_spins": {"Al158": 0.42, "Hf17": 0.18, "Al123": 0.06}, "hyperfine_couplings_MHz": [{"atom": "Al158", "isotope": "Al-27", "isotropic": 561.8, "principal_values": [533.4, 533.7, 618.3]}, {"atom": "Hf17", "isotope": "Hf-177", "isotropic": 93.9, "principal_values": [86.0, 86.9, 108.8]}, {"atom": "O66", "isotope": "O-17", "isotropic": -45.8, "principal_values": [-59.7, -39.1, -38.7]}, {"atom": "O245", "isotope": "O-17", "isotropic": -36.8, "principal_values": [-47.6, -31.6, -31.2]}], "localised_orbitals": [{"eV": 1.96, "spin": "up", "filling": 1.0, "share_on_the_near_atoms": 0.91, "largest_shares": {"Al158": 0.44, "Hf17": 0.12}}, {"eV": 4.27, "spin": "down", "filling": 0.0, "share_on_the_near_atoms": 0.86, "largest_shares": {"Al158": 0.33, "Hf17": 0.16, "Al123": 0.06, "O66": 0.05}}], "included_correction_for_periodic_images_eV": 0.07, "near_atoms_angstrom": {"Al158": [-1.51, -1.21, -0.06], "Hf17": [0.47, 1.62, -1.61], "Al123": [1.92, -1.03, 0.94], "O221": [2.03, -1.46, -0.75], "O245": [-0.52, -2.64, 0.29], "O66": [-1.54, -1.38, -1.83], "O100": [2.41, 0.68, 1.18], "O188": [0.89, -1.67, 2.25], "O50": [1.12, -0.08, -2.76], "O197": [-1.12, 2.66, -0.74], "O81": [1.02, 2.97, 0.35], "O85": [-1.11, 1.29, -2.96], "O232": [-3.14, -1.15, 0.74], "O210": [2.57, 1.61, -1.61], "O243": [-1.28, 2.16, 2.37], "Al127": [-0.78, 3.2, 1.03], "Hf15": [1.03, -2.17, -2.52], "O116": [3.38, -1.6, 1.74], "O93": [1.01, 2.91, -3.11]}}, "change of HSE06's formation energy in a cell of twice the area, eV": -0.02, "higher_forms_without_the_electronic_search": {"HSE06": [{"eV_higher": 0.08, "net_spin_moment_mu_B": 1, "new_bonds_angstrom": {"Hf8–O90": 2.25, "Hf17–O66": 2.34, "Hf22–O83": 2.54, "Hf39–O85": 2.81, "O74–Al132": 2.27}, "broken_bonds_angstrom": {"Hf2–O50": 3.13, "Hf8–O82": 2.91, "Hf13–O66": 3.46, "Hf17–O81": 3.26, "Hf27–O44": 3.23, "Hf39–O83": 3.37}}], "r²SCAN": [{"eV_higher": 0.06, "net_spin_moment_mu_B": 1, "new_bonds_angstrom": {"Hf8–O90": 2.26, "Hf17–O66": 2.37, "Hf22–O83": 2.57, "Hf39–O85": 2.7, "O74–Al132": 2.17}, "broken_bonds_angstrom": {"Hf2–O50": 3.14, "Hf8–O82": 2.86, "Hf13–O66": 3.44, "Hf17–O81": 3.24, "Hf27–O44": 3.18, "Hf39–O83": 3.39}}, {"eV_higher": 0.33, "net_spin_moment_mu_B": 1, "new_bonds_angstrom": {"Hf8–O90": 2.24, "Hf17–O66": 2.35, "Hf22–O83": 2.53, "Hf39–O85": 2.64, "O74–Al132": 2.13, "O88–Al158": 2.0, "Al133–O232": 2.23}, "broken_bonds_angstrom": {"Hf2–O50": 3.19, "Hf8–O82": 3.01, "Hf13–O66": 3.45, "Hf17–O81": 3.29, "Hf27–O44": 3.23, "Hf39–O83": 3.44}}]}}, {"charge": "0", "formation_energy_eV": {"HSE06": 6.63, "HISS": 7.07, "r²SCAN": 6.93}, "in_HSE06": {"net_spin_moment_mu_B": 0, "atoms": [{"atom": "Al158", "bonds_angstrom": {"O245": 1.833, "O66": 1.852, "O232": 1.959, "Hf17": 3.37}, "bond_angles_degrees": [79.2, 93.0, 104.6, 108.4, 119.7, 131.6], "iao_charge": 0.66, "iao_charge_in_the_clean_stack": 1.29}, {"atom": "Al123", "bonds_angstrom": {"O221": 1.776, "O188": 1.795, "O100": 1.807, "O116": 1.83}, "bond_angles_degrees": [87.5, 87.8, 100.5, 111.7, 113.6, 134.2], "iao_charge": 1.18, "iao_charge_in_the_clean_stack": 1.27}, {"atom": "Hf17", "bonds_angstrom": {"O197": 2.085, "O85": 2.09, "O210": 2.124, "O93": 2.196, "O50": 2.214, "O81": 2.489, "Al158": 3.37}, "iao_charge": 1.55, "iao_charge_in_the_clean_stack": 1.66}], "distances_across_the_defect_angstrom": {"Al158–Al123": 3.24, "Al158–Hf17": 3.37, "Al123–Hf17": 3.71}, "largest_move_of_a_host_atom_angstrom": {"within 5 Å": 0.23, "beyond": 0.07}, "localised_orbitals": [{"eV": 2.5, "spin": "both", "filling": 1.0, "share_on_the_near_atoms": 0.91, "largest_shares": {"Al158": 0.41, "Hf17": 0.16, "Al123": 0.07}}, {"eV": 5.72, "spin": "both", "filling": 0.0, "share_on_the_near_atoms": 0.54, "largest_shares": {"Hf17": 0.27, "Hf23": 0.05, "O85": 0.05}}], "included_correction_for_periodic_images_eV": 0.0, "near_atoms_angstrom": {"Al158": [-1.29, -1.05, -0.07], "Hf17": [0.4, 1.49, -1.52], "Al123": [1.81, -0.97, 0.88], "O221": [2.09, -1.48, -0.8], "O245": [-0.44, -2.64, 0.25], "O100": [2.42, 1.18], "O66": [-1.54, -1.44, -1.86], "O188": [0.89, -1.66, 2.26], "O197": [-1.13, 2.67, -0.74], "O50": [1.11, -0.12, -2.87], "O81": [1.01, 2.97, 0.38], "O210": [2.52, 1.53, -1.6], "O232": [-3.08, -1.14, 0.71], "O85": [-1.12, 1.26, -2.94], "Al127": [-0.79, 3.21, 1.03], "Hf15": [1.03, -2.19, -2.51], "O243": [-1.3, 2.19, 2.39], "O116": [3.33, -1.59, 1.68], "O93": [1.01, 2.89, -3.09]}}, "change of HSE06's formation energy in a cell of twice the area, eV": 0.0, "higher_forms_without_the_electronic_search": {"r²SCAN": [{"eV_higher": 0.75, "net_spin_moment_mu_B": 0, "new_bonds_angstrom": {"Hf8–O90": 2.36, "Hf15–O245": 2.58, "Hf36–O184": 2.56, "Al123–O245": 2.03, "Al158–O238": 2.06}, "broken_bonds_angstrom": {"Al158–O245": 3.14}}]}}], "to_add_to_HSE06's_formation_energies_eV": {"with O from amorphous Al₂O₃ that is in equilibrium with the element Al": -5.0}, "charges_tried_and_not_held": {"HSE06": {"−1": "an electron lay in the stack's own empty states, wholly or in part"}, "r²SCAN": {"−1": "an electron lay in the stack's own empty states, wholly or in part", "−2": "an electron lay in the stack's own empty states, wholly or in part"}}, "agreement_of_the_functionals": {"formation_energies_of_one_sign": "2 of 3"}, "run_times": ["r²SCAN relaxation in our DFT code, 21 runs (249 to 250 atoms): 68 to 1,412 s each on 16 vCPUs (AMD EPYC, Intel Xeon, Intel Xeon 6975P-C).", "search of the defect's forms with the learned potential PET-MAD, 2 runs (249 atoms): 270 to 373 s each on 16 vCPUs (AMD EPYC, Intel Xeon).", "r²SCAN single point with a search for lower states in our DFT code, 4 runs (249 to 250 atoms): 233 to 663 s each on 16 vCPUs (AMD EPYC, Intel Xeon).", "r²SCAN rough single points on the proposed forms in our DFT code, 4 runs (249 atoms): 105 to 593 s each on 16 vCPUs (AMD EPYC, Intel Xeon, Intel Xeon 6975P-C).", "r²SCAN relaxation in our DFT code, 3 runs (249 atoms): 17 to 26 s each on one H100.", "relaxations with a learned potential, and not DFT, 6 runs (249 atoms): 7 to 12 s each on one shared H100.", "HSE06 relaxation in our DFT code, 4 runs (249 to 250 atoms): 449 to 593 s each on 16 vCPUs (AMD EPYC).", "HSE06 single point with a search for lower states in our DFT code (250 atoms): 50 s on one H200.", "HSE06 relaxation in our DFT code, 3 runs (249 atoms): 530 to 2,183 s each on 32 vCPUs (AMD EPYC, Intel Xeon).", "HSE06 single point with a search for lower states in our DFT code, 6 runs (249 atoms): 885 to 2,227 s each on 32 vCPUs (AMD EPYC, Intel Xeon).", "HISS single point with a search for lower states in our DFT code, 3 runs (249 atoms): 1,129 to 4,516 s each on 32 vCPUs (AMD EPYC, Intel Xeon).", "HISS single point with a search for lower states in our DFT code (250 atoms): 88 s on one H200.", "TASK single point with a search for lower states in our DFT code, 4 runs (249 to 250 atoms): 205 to 784 s each on 16 vCPUs (AMD EPYC, Intel Xeon).", "HSE06 relaxation in our DFT code (500 atoms): 27 s on one H200.", "HSE06 relaxation in our DFT code, 3 runs (499 atoms): 53 to 119 s each on one H100."]}